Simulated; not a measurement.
{"formula": "Ba2Mg3Bi4", "space_group": "Cmce", "property": "orbital make-up of the electronic states", "method": {"name": "r²SCAN+rVV10, with Löwdin's projections of the states", "program": "our DFT code", "known_error": "In our tests on 61 crystals, our DFT code and VASP agreed within 0.05 eV on a centre and 1 point on a share nine times in ten, but another choice of orbitals often changes a share by 10 to 60% of itself, and typically moves a centre by 0.1 eV, or by 0.3 for an early metal's d and 0.7 for a metal's p."}, "notes": ["Our DFT code projects the states on free atoms' orbitals, made orthogonal by Löwdin's method, and our own script averages over energy, so counts and shares are approximate.", "A shell's centre is the mean energy of the middle 80% of its filled states, over all its element's atoms, and its marks are the means around their 10% and 90% points. Its count includes its share of the bonds, so a formally empty shell has one too.", "Energies are from the Fermi level, and states are counted down to −17 eV. A shell may have gaps between its marks, so its centre is a mean and needn't be a level. Weight in a distant band can pull a mark far out, and the centre too.", "Densities of states are of both spins, and are converged to about 5%, except beside narrow peaks and in dips. Those at the Fermi level are averaged over about 0.1 eV, so beside a steep edge they take in its tail.", "The rest of the states lies in shells that aren't named, such as most elements' outer s, or in no orbital, as between the atoms. Most metals' empty p shells aren't projected on, so their neighbours' counts and shares take in part of that weight.", "The empty d shell of Ba is projected on for the shares, and not for the counts.", "The d shell of Ba is wide enough to take in part of the neighbours' states, so its weight at the Fermi level can be too high.", "These states are calculated without spin–orbit coupling, which would split Ba 5p and Bi 6p."], "structure": {"cell": {"a": 6.925, "b": 17.634, "c": 9.153}, "sites": [["Ba", "8f", 0, 0.115, 0.4177], ["Mg", "4a", 0, 0, 0], ["Mg", "8e", 0.25, 0.2845, 0.25], ["Bi", "8e", 0.25, 0.4506, 0.25], ["Bi", "8f", 0, 0.1897, 0.0569]], "relaxed_in": "r²SCAN+rVV10", "starting_structure": "a calculated one from the Alexandria database"}, "values": {"filled_shells": {"Ba 5p": {"electrons_per_atom": 6.0, "centre_eV": -13.61, "lower_mark_eV": -13.8, "upper_mark_eV": -13.1}, "Bi 6s": {"electrons_per_atom": 1.9, "centre_eV": -10.37, "lower_mark_eV": -11.3, "upper_mark_eV": -8.3}, "Bi 6p": {"electrons_per_atom": 4.5, "centre_eV": -1.89, "lower_mark_eV": -3.8, "upper_mark_eV": -0.5}}, "states_at_the_fermi_level_per_eV_per_atom": 0.24, "mean_states_per_eV_per_atom_in_ranges_from_the_fermi_level": {"−1.5 to 0 eV": 0.66, "−0.3 to 0 eV": 0.37, "0 to 0.3 eV": 0.16, "0 to 1.5 eV": 0.11}, "shares_at_the_fermi_level_percent": {"Bi 6p": 80, "Ba 5d": 12, "Bi 6s": 2, "the rest": 6}, "states_at_the_fermi_level_per_eV_per_atom_of_its_element": {"Ba 5d": 0.13, "Bi 6s": 0.011, "Bi 6p": 0.43}}, "ground_state": {"method": "r²SCAN+rVV10", "program": "our DFT code", "energy_above_hull_meV_per_atom": 50, "magnetic_order": "none"}, "notes_on_the_results": {"notes": ["Within 1.5 eV of the Fermi level the density of states, per eV and atom and averaged over about 0.1 eV, is highest (0.85) at −0.90 eV. It stays above half of that from −2.73 to −0.23 eV, which reaches beyond those 1.5 eV. Within 1.5 eV of the Fermi level it is lowest (0.056) at +0.70 eV."]}, "run_times": {"this_property": ["Our DFT code, r²SCAN+rVV10 single point with density of states, 2 runs (18 atoms, 144 k-points, 700-point k-mesh for the density of states): 73 s to 1.8 min each on 16 vCPUs.", "Of these, the runs added for the analysis of the shells (methods run: r²SCAN+rVV10) used 29 vCPU-minutes.", "Of these, the runs added for the analysis of the Fermi level (methods run: r²SCAN+rVV10) used 19 vCPU-minutes.", "A calculation may also rest on runs that weren't added for it."]}}